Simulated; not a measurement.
{"formula": "RuP3", "space_group": "P-1", "property": "point defect", "of": {"defect": "As on P's site", "site": ["P", "2i", 0.3297, 0.0814, 0.3195]}, "method": {"name": "HSE06 supercell at one k-point, with the atoms held where r²SCAN left them after a search in PBEsol, and corrected for its size", "program": "VASP 6.6.1, with our DFT code for the band gap and the permittivities, and pydefect 0.10.1 for the correction", "known_error": "This sort of defect wasn't checked systematically, but donors' levels deeper than 0.1 eV were 0.3 eV from measured ones on average, and anion vacancies' 0.5 eV."}, "notes": ["An electron that might trap itself beside it wasn't sought. Only the nearest neighbours are listed, so longer bonds may be left out.", "The remaining notes are on the crystal's structure and ground state.", "The gap in r²SCAN is typically 20 to 30% too narrow, by our tests."], "structure": {"cell": {"a": 5.895, "b": 5.953, "c": 8.118, "alpha": 68.66, "beta": 70.26, "gamma": 72.78}, "sites": [["Ru", "2i", 0.2232, 0.3664, 0.0437], ["Ru", "2i", 0.2726, 0.0699, 0.6278], ["P", "2i", 0.1604, 0.7815, 0.3424], ["P", "2i", 0.1774, 0.6619, 0.7658], ["P", "2i", 0.1825, 0.0519, 0.9409], ["P", "2i", 0.3068, 0.4713, 0.5521], ["P", "2i", 0.3297, 0.0814, 0.3195], ["P", "2i", 0.3476, 0.6832, 0.0855]], "relaxed_in": "r²SCAN", "starting_structure": "a calculated one from the Materials Project"}, "values": {"host_band_gap_eV": 1.93, "stable_charges": [0], "transition_levels": []}, "ground_state": {"method": "r²SCAN", "program": "our DFT code", "energy_above_hull_meV_per_atom": 0, "magnetic_order": "none"}, "notes_on_the_results": {"notes": ["Charges from +2 to −2 were calculated, in a supercell of 64 atoms whose images lie 9.5 Å apart. There, at one mean-value k-point, away from Γ, VASP relaxed 17 defect structures with PBEsol, and then, with r²SCAN, the best at each charge that the defect held. A relaxation stops, often at its first step in the second functional, once it is predicted to gain under 4 meV more in the first or 8 meV in the second, and that gain is counted. One that runs out of steps may have up to 50 meV left. The size correction (after Kumagai and Oba) uses a static permittivity of 20 to 21 by axis. Of three sites it is on the one that is lowest at a charge of 0, by 0.20 and 0.21 eV in PBEsol. Its other charges were started only there, and on another site its levels may differ. Of the six sites that P has, only three were calculated.", "VASP then ran HSE06 on two of the defect's structures and on the perfect cell, with the atoms held. Those are the states that were stable in r²SCAN or might become so, and the hybrid hasn't tested any other charge. The valence-band top is the perfect cell's highest level, moved by r²SCAN's step from its k-point to the true top, and the gap of 1.9 eV is HSE06's by our DFT code.", "The defect is neutral at every Fermi level, with no level found in the gap. No positive state was found to be stable in the gap. No negative state was found to be stable in the gap (though the crossing (0/−2) lies only 0.01 eV inside the conduction band).", "Counting from the valence-band top, the study from r²SCAN's energies, in the same gap, has no level in the gap.", "At a charge of 0, it has 1 P at 2.31 Å and 3 Ru at 2.44 Å, where P had 1 P at 2.21 Å and 3 Ru at 2.37 to 2.42 Å."]}, "run_times": {"this_property": ["Our DFT code, r²SCAN single point (16 atoms, 48 k-points): 12 s on 4 vCPUs (AMD EPYC).", "Our DFT code, HSE06 single point with band energies (16 atoms, 75 k-points, bands at 5 k-points): 6.0 min on 16 vCPUs (AMD EPYC).", "Our DFT code, r²SCAN single point with band energies (16 atoms, 75 k-points, bands at 4 k-points): 7 s on 16 vCPUs (AMD EPYC).", "Our DFT code, r²SCAN DFPT Γ-point phonons, permittivity and Born charges with their ground state (16 atoms, 112 k-points, further k-points of its own for the field's response): 2.4 min on 16 vCPUs (AMD EPYC).", "pydefect, finite-size charge corrections, 15 runs: 2 to 3 s each on 4 vCPUs (AMD EPYC), summing to 33 s.", "Its runs, timed or not, include those on the perfect crystal, and the semilocal search for the defect's structures."]}}